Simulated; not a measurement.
{"formula": "RuCu4Zn5", "space_group": "Pmmm", "property": "orbital make-up of the electronic states", "method": {"name": "r²SCAN, with Löwdin's projections of the states", "program": "our DFT code", "known_error": "In our tests on 61 crystals, our DFT code and VASP agreed within 0.05 eV on a centre and 1 point on a share nine times in ten, but another choice of orbitals often changes a share by 10 to 60% of itself, and typically moves a centre by 0.1 eV, or by 0.3 for an early metal's d and 0.7 for a metal's p."}, "notes": ["Our DFT code projects the states on free atoms' orbitals, made orthogonal by Löwdin's method, and our own script averages over energy, so counts and shares are approximate.", "A shell's centre is the mean energy of the middle 80% of its filled states, over all its element's atoms, and its marks are the means around their 10% and 90% points. Its count includes its share of the bonds, so a formally empty shell has one too.", "In our tests against measurement (in arXiv:1505.05245 and arXiv:2007.11150), r²SCAN put the d states of Zn and Cd 1.6 to 3.2 eV too high.", "Energies are from the Fermi level, and states are counted down to −12 eV, or −17 for Zn 3d. A shell may have gaps between its marks, so its centre is a mean and needn't be a level. Weight in a distant band can pull a mark far out, and the centre too.", "Densities of states are of both spins, and are converged to about 5%, except beside narrow peaks and in dips. Those at the Fermi level are averaged over about 0.1 eV, so beside a steep edge they take in its tail.", "The remaining notes are on the crystal's structure and ground state.", "r²SCAN can give a metal moments that are too large, or that the real one lacks, and can choose the wrong order."], "caution": "Some of these results are doubtful; see the notes after them.", "values": {"filled_shells": {"Ru 4d": {"electrons_per_atom": 7.8, "centre_eV": -2.14, "lower_mark_eV": -5.2, "upper_mark_eV": -0.6}, "Cu 3d": {"electrons_per_atom": 9.8, "centre_eV": -3.4, "lower_mark_eV": -4.6, "upper_mark_eV": -2.6}, "Zn 3d": {"electrons_per_atom": 10.0, "centre_eV": -7.62, "lower_mark_eV": -8.1, "upper_mark_eV": -6.9}}, "states_at_the_fermi_level_per_eV_per_atom": 0.24, "mean_states_per_eV_per_atom_in_ranges_from_the_fermi_level": {"−1.5 to 0 eV": 0.45, "−0.3 to 0 eV": 0.28, "0 to 0.3 eV": 0.26, "0 to 1.5 eV": 0.27}, "shares_at_the_fermi_level_percent": {"Ru 4d": 26, "Cu 3d": 10, "Zn 3d": 2, "the rest": 63}, "states_at_the_fermi_level_per_eV_per_atom_of_its_element": {"Ru 4d": 0.61, "Cu 3d": 0.057, "Zn 3d": 0.009}}, "structure": {"cell": {"a": 2.817, "b": 3.154, "c": 14.233}, "sites": [["Ru", "1a", 0, 0, 0], ["Cu", "2q", 0, 0, 0.2042], ["Cu", "2q", 0, 0, 0.401], ["Zn", "1h", 0.5, 0.5, 0.5], ["Zn", "2t", 0.5, 0.5, 0.106], ["Zn", "2t", 0.5, 0.5, 0.3035]], "relaxed_in": "r²SCAN", "starting_structure": "a calculated one from the Alexandria database"}, "ground_state": {"method": "r²SCAN", "program": "our DFT code", "energy_above_hull_meV_per_atom": 44, "magnetic_order": "antiferromagnetic"}, "notes_on_the_results": {"notes": ["Within 1.5 eV of the Fermi level the density of states, per eV and atom and averaged over about 0.1 eV, is highest (0.57) at −1.05 eV. Within 1.5 eV of the Fermi level it is lowest (0.21) at the upper end of that range.", "The rest of the states lies in shells that aren't named, such as most elements' outer s, or in no orbital, as between the atoms. At the Fermi level it is so large that the named shells are a poor description. Most metals' empty p shells aren't projected on, so their neighbours' counts and shares take in part of that weight.", "The remaining notes are on the crystal's structure and ground state.", "The crystal's relaxation began in space group P4/mmm with 10 atoms in the primitive cell, and didn't keep that symmetry.", "Against the structure on which the magnetic orders were first compared, the lowest one's relaxation strains the crystal by up to 6.0%.", "The ground state leaves out spin–orbit coupling, which is strong on Ru, and can change or remove the moments, and with them the order and any gap."]}, "run_times": {"this_property": ["Our DFT code, r²SCAN single point with density of states (20 atoms, 468 k-points, 2,783-point k-mesh for the density of states, spin-polarised): 5.8 min on 16 vCPUs (AMD EPYC)."]}}